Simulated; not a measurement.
{"formula": "BaSm2Ti4O12", "space_group": "Pm", "property": "relaxed structure and ground state", "method": {"name": "r²SCAN+D3", "program": "our DFT code", "in_general": "The crystal is relaxed with density functional theory in our DFT code, a plane-wave PAW code, using r²SCAN+D3, with spin. That is r²SCAN, a meta-GGA functional, with the D3(BJ) correction for dispersion forces. DFT starts from a learned potential's guess (PET-MAD or PET-OMat) where that lies near the starting structure, and from the starting structure too where the guess goes far. A few collinear magnetic orders are tried wherever a moment survives, and the relaxation keeps the starting symmetry unless such an order lowers it. All this is at 0 K, for perfectly ordered crystals, without zero-point energy, spin–orbit coupling or a Hubbard U. D3 adds an attraction between pairs of atoms, whose strength goes by their elements and their numbers of neighbours. It is used with Becke–Johnson damping and without its three-body term. D4 has one, but its pair terms differ too, since they depend on charges and have other fitted numbers. In the binding between layers, chains or molecules, that difference outweighed the triples in about half of 38 crystals that we compared. For some elements the pairs' strength can change abruptly with the number of neighbours, which put steps of up to 75 meV per atom in the energies of their measured crystals as we scaled the cells. Such steps turned up with Cr, Mn, Fe, Co, Ni, Ge, Mo, Tc, Ru, Pd, In, Sn, W, Re, Tl and Pb, though seldom with some of them.", "caveats": ["Sm's empty 4f level may really lie below the conduction band, and narrow the gap.", "Holding 4f in the core leaves false steps in formation energy. Beyond La's own error against measurement, our sesquioxides in plain r²SCAN are bound too weakly by 0.4 eV for each Pr, 0.25 for Nd and 0.1 for Sm, and too strongly by up to 0.1 for Tb to Er and 0.2 for Tm.", "The steps are smaller in alloys. The energy above competing phases mostly cancels these steps. A frozen 4f shell overstates the lanthanides' contraction. In our r²SCAN tests against measured cells, insulators' volumes were typically 2% too large with Pr or Nd and 1 to 2% too small with Dy to Tm, against 0.5% too large with Y, La or Lu.", "The real crystal is orthorhombic, with some Ba and some vacancies on the Sm sites at random. This is an ordered model of it.", "Our PAW files hold the 4f electrons of Sm in the core, as those of a trivalent ion, so its 4f moments and levels are left out unless a method treats that shell by name."]}, "notes": ["Sm is calculated as trivalent, with its 4f electrons held in the core, so their moment and levels are left out. Its PAW file is pslibrary's, regenerated by Quantum ESPRESSO 7.5's atomic code with an added f projector that was set by agreement with VASP.", "Holding 4f in the core leaves false steps in formation energy. Beyond La's own error against measurement, our sesquioxides in plain r²SCAN are bound too weakly by 0.4 eV for each Pr, 0.25 for Nd and 0.1 for Sm, and too strongly by up to 0.1 for Tb to Er and 0.2 for Tm. Gd's and Lu's, with 4f in the valence, are 0.15 and 0.2 too weak on that scale. The steps are smaller in alloys. The energy above competing phases mostly cancels these steps. A frozen 4f shell overstates the lanthanides' contraction. In our r²SCAN tests against measured cells, insulators' volumes were typically 2% too large with Pr or Nd and 1 to 2% too small with Dy to Tm, against 0.5% too large with Y, La or Lu. Sm's empty 4f level may really lie below the conduction band, and narrow the gap."], "values": {"volume_Å3_per_atom": 12.08, "density_g_per_cm3": 5.94, "band_gap_eV": 2.68, "least_direct_gap_eV": 2.68, "magnetic_order_without_4f_moments": "none"}, "structure": {"cell": {"a": 12.154, "b": 7.599, "c": 22.363, "beta": 90.37}, "sites": [["Ba", "1a", 0.0013, 0, -0.0014], ["Ba", "1a", 0.1047, 0, 0.2678], ["Ba", "1a", 0.2983, 0, 0.6433], ["Ba", "1a", 0.6163, 0, 0.152], ["Ba", "1a", 0.8016, 0, 0.759], ["Ba", "1b", 0.1162, 0.5, 0.2546], ["Ba", "1b", 0.3024, 0.5, 0.6327], ["Ba", "1b", 0.6007, 0.5, 0.1367], ["Ba", "1b", 0.7975, 0.5, 0.7487], ["Sm", "1a", 0.1153, 0, 0.8243], ["Sm", "1a", 0.2025, 0, 0.4538], ["Sm", "1a", 0.3012, 0, 0.073], ["Sm", "1a", 0.401, 0, 0.9053], ["Sm", "1a", 0.5127, 0, 0.4046], ["Sm", "1a", 0.6012, 0, 0.57], ["Sm", "1a", 0.7093, 0, 0.9561], ["Sm", "1a", 0.7874, 0, 0.3225], ["Sm", "1a", 0.9, 0, 0.4987], ["Sm", "1b", 0.012, 0.5, 0.9946], ["Sm", "1b", 0.1016, 0.5, 0.8254], ["Sm", "1b", 0.2095, 0.5, 0.4409], ["Sm", "1b", 0.2888, 0.5, 0.0758], ["Sm", "1b", 0.4075, 0.5, 0.8949], ["Sm", "1b", 0.6123, 0.5, 0.5726], ["Sm", "1b", 0.7069, 0.5, 0.9425], ["Sm", "1b", 0.7966, 0.5, 0.3257], ["Sm", "1b", 0.8968, 0.5, 0.4899], ["Ti", "2c", 0.0016, 0.2494, 0.3846], ["Ti", "2c", 0.0418, 0.2495, 0.7082], ["Ti", "2c", 0.0849, 0.251, 0.1169], ["Ti", "2c", 0.1034, 0.2549, 0.5542], ["Ti", "2c", 0.2062, 0.2496, 0.9459], ["Ti", "2c", 0.3089, 0.2489, 0.343], ["Ti", "2c", 0.3192, 0.2461, 0.7832], ["Ti", "2c", 0.3626, 0.2485, 0.1899], ["Ti", "2c", 0.4041, 0.2559, 0.511], ["Ti", "2c", 0.5052, 0.2518, 0.0125], ["Ti", "2c", 0.5421, 0.2494, 0.6868], ["Ti", "2c", 0.5815, 0.2541, 0.2877], ["Ti", "2c", 0.604, 0.2436, 0.8408], ["Ti", "2c", 0.6943, 0.2604, 0.4487], ["Ti", "2c", 0.8038, 0.2559, 0.0591], ["Ti", "2c", 0.8192, 0.2539, 0.6107], ["Ti", "2c", 0.863, 0.2525, 0.2124], ["Ti", "2c", 0.9029, 0.2501, 0.8812], ["O", "1a", 0.03, 0, 0.4], ["O", "1a", 0.0418, 0, 0.7274], ["O", "1a", 0.1024, 0, 0.0981], ["O", "1a", 0.0764, 0, 0.5392], ["O", "1a", 0.2296, 0, 0.9693], ["O", "1a", 0.2689, 0, 0.3504], ["O", "1a", 0.2953, 0, 0.7712], ["O", "1a", 0.3896, 0, 0.1688], ["O", "1a", 0.4363, 0, 0.5018], ["O", "1a", 0.4627, 0, 1.0066], ["O", "1a", 0.5174, 0, 0.6729], ["O", "1a", 0.6127, 0, 0.2746], ["O", "1a", 0.6394, 0, 0.8441], ["O", "1a", 0.6826, 0, 0.4711], ["O", "1a", 0.8148, 0, 0.0522], ["O", "1a", 0.8037, 0, 0.5882], ["O", "1a", 0.8578, 0, 0.2227], ["O", "1a", 0.873, 0, 0.8884], ["O", "1b", 0.0203, 0.5, 0.7229], ["O", "1b", 0.1127, 0.5, 0.1235], ["O", "1b", 0.134, 0.5, 0.5533], ["O", "1b", 0.1912, 0.5, 0.9236], ["O", "1b", 0.3135, 0.5, 0.3475], ["O", "1b", 0.3054, 0.5, 0.8072], ["O", "1b", 0.3587, 0.5, 0.1744], ["O", "1b", 0.3659, 0.5, 0.5104], ["O", "1b", 0.5355, 0.5, -0.004], ["O", "1b", 0.5437, 0.5, 0.6702], ["O", "1b", 0.5997, 0.5, 0.3032], ["O", "1b", 0.5812, 0.5, 0.8561], ["O", "1b", 0.7302, 0.5, 0.427], ["O", "1b", 0.7682, 0.5, 0.0483], ["O", "1b", 0.793, 0.5, 0.6236], ["O", "1b", 0.892, 0.5, 0.2299], ["O", "1b", 0.9384, 0.5, 0.8953], ["O", "1b", 0.9605, 0.5, 0.3894], ["O", "2c", 0.0201, 0.2305, 0.1891], ["O", "2c", 0.0557, 0.218, 0.9152], ["O", "2c", 0.0748, 0.2862, 0.468], ["O", "2c", 0.1243, 0.2443, 0.6415], ["O", "2c", 0.1433, 0.2931, 0.3559], ["O", "2c", 0.1577, 0.3035, 0.0246], ["O", "2c", 0.1624, 0.2688, 0.7655], ["O", "2c", 0.2435, 0.2345, 0.1319], ["O", "2c", 0.2527, 0.187, 0.8677], ["O", "2c", 0.255, 0.1978, 0.5408], ["O", "2c", 0.2784, 0.24, 0.2553], ["O", "2c", 0.3237, 0.2345, 0.4303], ["O", "2c", 0.3618, 0.2886, 0.9657], ["O", "2c", 0.3874, 0.2737, 0.7109], ["O", "2c", 0.4366, 0.2781, 0.084], ["O", "2c", 0.4478, 0.2244, 0.8337], ["O", "2c", 0.4562, 0.2016, 0.3323], ["O", "2c", 0.4656, 0.2579, 0.5873], ["O", "2c", 0.5159, 0.2702, 0.212], ["O", "2c", 0.5475, 0.2869, 0.4743], ["O", "2c", 0.5783, 0.2151, 0.9284], ["O", "2c", 0.6251, 0.2521, 0.755], ["O", "2c", 0.6468, 0.2046, 0.0418], ["O", "2c", 0.6594, 0.1937, 0.3696], ["O", "2c", 0.6631, 0.2284, 0.6328], ["O", "2c", 0.7405, 0.2697, 0.2637], ["O", "2c", 0.745, 0.3098, 0.5282], ["O", "2c", 0.7572, 0.3047, 0.8561], ["O", "2c", 0.7803, 0.2637, 0.1436], ["O", "2c", 0.832, 0.2643, 0.9686], ["O", "2c", 0.8577, 0.214, 0.4296], ["O", "2c", 0.8884, 0.2277, 0.6839], ["O", "2c", 0.9335, 0.2247, 0.3112], ["O", "2c", 0.9443, 0.2765, 0.5615], ["O", "2c", 0.9585, 0.2908, 0.0669], ["O", "2c", 0.9605, 0.2469, 0.8063]], "relaxed_in": "r²SCAN+D3", "starting_structure": "a guess, made by putting Sm into the structure of BaNd2Ti4O12 from the Crystallography Open Database", "before_relaxation": {"space_group": "Pm", "cell": {"a": 12.166, "b": 7.673, "c": 22.281, "beta": 90}, "sites": [["Ba", "1a", 0, 0, 0], ["Ba", "1a", 0.108, 0, 0.2588], ["Ba", "1a", 0.291, 0, 0.6445], ["Ba", "1a", 0.615, 0, 0.1445], ["Ba", "1a", 0.798, 0, 0.7588], ["Ba", "1b", 0.115, 0.5, 0.2521], ["Ba", "1b", 0.298, 0.5, 0.6378], ["Ba", "1b", 0.608, 0.5, 0.1378], ["Ba", "1b", 0.791, 0.5, 0.7521], ["Sm", "1a", 0.11, 0, 0.8262], ["Sm", "1a", 0.201, 0, 0.4522], ["Sm", "1a", 0.297, 0, 0.0684], ["Sm", "1a", 0.402, 0, 0.901], ["Sm", "1a", 0.504, 0, 0.401], ["Sm", "1a", 0.609, 0, 0.5684], ["Sm", "1a", 0.705, 0, 0.9522], ["Sm", "1a", 0.796, 0, 0.3262], ["Sm", "1a", 0.906, 0, 0.5], ["Sm", "1b", 0.004, 0.5, 0.9956], ["Sm", "1b", 0.109, 0.5, 0.8282], ["Sm", "1b", 0.205, 0.5, 0.4444], ["Sm", "1b", 0.296, 0.5, 0.0704], ["Sm", "1b", 0.406, 0.5, 0.8966], ["Sm", "1b", 0.61, 0.5, 0.5704], ["Sm", "1b", 0.701, 0.5, 0.9444], ["Sm", "1b", 0.797, 0.5, 0.3282], ["Sm", "1b", 0.902, 0.5, 0.4956], ["Ti", "2c", 0.004, 0.265, 0.3826], ["Ti", "2c", 0.0379, 0.252, 0.7091], ["Ti", "2c", 0.088, 0.263, 0.1119], ["Ti", "2c", 0.103, 0.259, 0.5574], ["Ti", "2c", 0.203, 0.25, 0.9483], ["Ti", "2c", 0.303, 0.241, 0.3392], ["Ti", "2c", 0.318, 0.237, 0.7847], ["Ti", "2c", 0.3681, 0.248, 0.1875], ["Ti", "2c", 0.402, 0.235, 0.514], ["Ti", "2c", 0.504, 0.235, 0.014], ["Ti", "2c", 0.5379, 0.248, 0.6875], ["Ti", "2c", 0.588, 0.237, 0.2847], ["Ti", "2c", 0.603, 0.241, 0.8392], ["Ti", "2c", 0.703, 0.25, 0.4483], ["Ti", "2c", 0.803, 0.259, 0.0574], ["Ti", "2c", 0.818, 0.263, 0.6119], ["Ti", "2c", 0.8681, 0.252, 0.2091], ["Ti", "2c", 0.902, 0.265, 0.8826], ["O", "1a", 0.03, 0, 0.3713], ["O", "1a", 0.047, 0, 0.7303], ["O", "1a", 0.079, 0, 0.1013], ["O", "1a", 0.104, 0, 0.5483], ["O", "1a", 0.225, 0, 0.9703], ["O", "1a", 0.272, 0, 0.3413], ["O", "1a", 0.287, 0, 0.7773], ["O", "1a", 0.402, 0, 0.1603], ["O", "1a", 0.421, 0, 0.4913], ["O", "1a", 0.485, 0, 0.9913], ["O", "1a", 0.504, 0, 0.6603], ["O", "1a", 0.619, 0, 0.2773], ["O", "1a", 0.634, 0, 0.8413], ["O", "1a", 0.681, 0, 0.4703], ["O", "1a", 0.802, 0, 0.0483], ["O", "1a", 0.827, 0, 0.6013], ["O", "1a", 0.859, 0, 0.2303], ["O", "1a", 0.876, 0, 0.8713], ["O", "1b", 0.004, 0.5, 0.7363], ["O", "1b", 0.119, 0.5, 0.1193], ["O", "1b", 0.134, 0.5, 0.5553], ["O", "1b", 0.181, 0.5, 0.9263], ["O", "1b", 0.302, 0.5, 0.3483], ["O", "1b", 0.327, 0.5, 0.7953], ["O", "1b", 0.359, 0.5, 0.1663], ["O", "1b", 0.376, 0.5, 0.5253], ["O", "1b", 0.53, 0.5, 0.0253], ["O", "1b", 0.547, 0.5, 0.6663], ["O", "1b", 0.579, 0.5, 0.2953], ["O", "1b", 0.604, 0.5, 0.8483], ["O", "1b", 0.725, 0.5, 0.4263], ["O", "1b", 0.772, 0.5, 0.0553], ["O", "1b", 0.787, 0.5, 0.6193], ["O", "1b", 0.902, 0.5, 0.2363], ["O", "1b", 0.921, 0.5, 0.9053], ["O", "1b", 0.985, 0.5, 0.4053], ["O", "2c", 0.032, 0.237, 0.1903], ["O", "2c", 0.055, 0.214, 0.9223], ["O", "2c", 0.072, 0.252, 0.4703], ["O", "2c", 0.119, 0.214, 0.6493], ["O", "2c", 0.145, 0.28, 0.3553], ["O", "2c", 0.146, 0.32, 0.0213], ["O", "2c", 0.163, 0.287, 0.7653], ["O", "2c", 0.243, 0.213, 0.1313], ["O", "2c", 0.26, 0.18, 0.8753], ["O", "2c", 0.261, 0.22, 0.5413], ["O", "2c", 0.287, 0.286, 0.2473], ["O", "2c", 0.334, 0.248, 0.4263], ["O", "2c", 0.351, 0.286, 0.9743], ["O", "2c", 0.374, 0.263, 0.7063], ["O", "2c", 0.439, 0.249, 0.0873], ["O", "2c", 0.452, 0.244, 0.8263], ["O", "2c", 0.454, 0.244, 0.3263], ["O", "2c", 0.467, 0.249, 0.5873], ["O", "2c", 0.532, 0.263, 0.2063], ["O", "2c", 0.555, 0.286, 0.4743], ["O", "2c", 0.572, 0.248, 0.9263], ["O", "2c", 0.619, 0.286, 0.7473], ["O", "2c", 0.645, 0.22, 0.0413], ["O", "2c", 0.646, 0.18, 0.3753], ["O", "2c", 0.663, 0.213, 0.6313], ["O", "2c", 0.743, 0.287, 0.2653], ["O", "2c", 0.76, 0.32, 0.5213], ["O", "2c", 0.761, 0.28, 0.8553], ["O", "2c", 0.787, 0.214, 0.1493], ["O", "2c", 0.834, 0.252, 0.9703], ["O", "2c", 0.851, 0.214, 0.4223], ["O", "2c", 0.874, 0.237, 0.6903], ["O", "2c", 0.939, 0.251, 0.3093], ["O", "2c", 0.952, 0.256, 0.5703], ["O", "2c", 0.954, 0.256, 0.0703], ["O", "2c", 0.967, 0.251, 0.8093]]}}, "notes_on_the_results": {"notes": ["Relaxed BaSm₂Ti₄O₁₂: space group Pm, 171 atoms in the primitive cell, 12.08 Å³ per atom, 5.94 g/cm³", "Neighbours: Ba1 has 12 O at 2.54 to 3.04 Å [distorted BaO₁₂ cuboctahedron]. Ba2 and Ba7 have 11 O at 2.66 to 3.16 Å. Ba3 and Ba9 have 10 O at 2.74 to 3.09 Å [more O from 3.54 Å]. Ba4 has 12 O (8 at 2.74 to 2.94 and 4 at 3.30 to 3.39 Å) [2 more O at 3.56 Å]. Ba5, Ba6 and Ba8 have 11 O at 2.64 to 3.31 Å [more O from 3.46 Å]. Sm1, Sm4, Sm15 and Sm18 have 10 O at 2.34 to 2.84 Å [more O from 3.20 Å]. Sm2, Sm7 and Sm12 have 9 O at 2.36 to 2.69 Å [more O from 3.03 Å]. Sm3, Sm11 and Sm17 have 10 O (8 at 2.33 to 2.69 and 2 at 2.99 to 3.08 Å) [more O from 3.15 Å]. Sm5 has 10 O at 2.33 to 2.97 Å [2 more O at 3.16 to 3.19 Å]. Sm6, Sm9 and Sm14 have 8 O at 2.29 to 2.74 Å [4 more O at 3.08 to 3.12 Å]. Sm8 and Sm13 have 10 O (8 at 2.36 to 2.50 and 2 at 3.02 to 3.07 Å) [more O from 3.41 Å]. Sm10 has 10 O (5 at 2.36 to 2.41 and 5 at 2.70 to 2.88 Å) [2 more O at 3.12 to 3.20 Å]. Sm16 has 10 O (9 at 2.41 to 2.69 and 1 at 3.01 Å) [2 more O at 3.25 Å]. Ti1, Ti4 to Ti7, Ti9, Ti10, Ti12 to Ti16 and Ti18 have 6 O at 1.82 to 2.14 Å [TiO₆ octahedron, uneven bonds, angles 77 to 105°]. Ti2, Ti3, Ti11 and Ti17 have 6 O (5 at 1.80 to 1.99 and 1 at 2.29 to 2.41 Å) [TiO₆ octahedron, uneven bonds, angles 73 to 108°]. Ti8 has 6 O (5 at 1.79 to 1.98 and 1 at 2.55 Å). O1 and O27 have 2 Ti at 1.96 Å (149 to 151° apart), 2 Sm (1 at 2.41 and 1 at 2.72 to 2.74 Å) and 1 Ba at 3.10 to 3.24 Å. O2, O6 to O8, O11, O12, O19, O20, O26, O32 to O34 and O71 have 2 Ti at 1.91 to 1.99 Å (145 to 158° apart), 1 Sm at 2.34 to 2.52 Å and 1 Ba at 2.71 to 3.01 Å. O3, O13, O15 and O21 have 2 Ti at 1.90 to 1.96 Å (152 to 168° apart), 1 Sm at 2.48 to 2.68 Å and 1 Ba at 2.54 to 2.75 Å. O4, O9, O10, O16, O24, O30, O31, O36, O43 to O45, O52, O61 to O63 and O70 have 2 Ti at 1.89 to 2.11 Å (Ti–O–Ti 140 to 157°) and 2 Sm at 2.29 to 2.58 Å. O5 has 2 Ti at 1.99 Å (145° apart), 2 Sm at 2.47 and 2.53 Å and 1 Ba at 2.85 Å. O14 and O22 have 2 Ti at 1.98 to 2.05 Å (149 to 150° apart) and 3 Sm at 2.43 to 2.71 Å. O17, O18 and O59 have 2 Ti at 1.87 to 1.98 Å (156 to 166° apart), 1 Sm at 2.39 to 2.59 Å and 2 Ba at 2.91 to 3.33 Å. O23, O25 and O28 have 2 Ti at 1.91 to 1.94 Å (158 to 173° apart), 1 Sm at 2.34 to 2.45 Å and 1 Ba at 3.04 to 3.16 Å. O29 and O53 have 2 Ti at 1.84 to 1.91 Å (145 to 155° apart) and 1 Sm at 2.33 to 2.44 Å. O35, O48 and O60 have 2 Ti at 1.88 to 2.11 Å (149 to 156° apart) and 3 Sm (2 at 2.37 to 2.53 and 1 at 2.97 to 3.03 Å). O37, O40, O47, O50, O55, O58, O65 and O68 have 2 Ti at 1.79 to 1.99 Å (129 to 139° apart) and 2 Ba at 2.64 to 2.92 Å. O38 has 2 Ti at 1.96 and 2.02 Å (166° apart), 1 Ba at 2.58 Å and 3 Sm (1 at 2.72, 1 at 2.84 and 1 at 2.99 Å). O39 and O57 have 2 Ti at 1.97 to 2.10 Å (159° apart) and 3 Sm (1 at 2.36 to 2.39 and 2 at 2.69 to 2.75 Å). O41 has 2 Ti at 1.87 and 2.06 Å (157° apart), 1 Sm at 2.59 Å and 2 Ba at 2.77 and 3.01 Å. O42 has 2 Ti at 1.90 and 2.29 Å, 3 Sm (1 at 2.41, 1 at 2.46 and 1 at 3.08 Å) and 1 Ba at 3.04 Å. O46 and O64 have 2 Ti at 1.90 to 1.99 Å (152 to 153° apart), 1 Sm at 2.51 to 2.54 Å and 2 Ba (1 at 2.79 to 2.87 and 1 at 3.13 to 3.22 Å). O49 and O67 have 2 Ti at 1.96 to 2.06 Å (155 to 156° apart) and 3 Sm (1 at 2.30 to 2.33, 1 at 2.60 to 2.62 and 1 at 3.02 to 3.07 Å). O51 and O69 have 2 Ti (1 at 1.82 to 1.84 and 1 at 2.37 to 2.55 Å), 2 Sm at 2.47 to 2.69 Å and 2 Ba (1 at 2.86 to 2.87 and 1 at 3.31 to 3.39 Å). O54 and O72 have 2 Ti (1 at 1.82 to 1.86 and 1 at 2.41 Å), 2 Sm at 2.58 to 2.69 Å and 2 Ba at 2.89 to 3.09 Å. O56 has 2 Ti at 1.89 and 1.95 Å (165° apart) and 2 Sm at 2.71 and 2.84 Å. O66 has 2 Ti at 2.06 and 2.14 Å (165° apart), 3 Sm (1 at 2.42, 1 at 2.52 and 1 at 2.88 Å) and 1 Ba at 2.95 Å. The shortest Sm–Ti distance is 3.12 Å, Ba–Ti 3.35 Å, Ti–Ti 3.43 Å, Ba–Sm 3.67 Å, Sm–Sm 3.79 Å and Ba–Ba 3.81 Å.", "DFT ends in this structure both from the starting structure and from a learned potential's guess.", "Formation energy: −3.553 eV per atom, from bcc Ba (space group Im-3m), rhombohedral Sm (space group R-3m), ω-Ti (space group P6/mmm; r²SCAN+D3 puts this form 22 meV per atom lower than hcp Ti) and O₂ molecules.", "Magnetism: no moments survive from a start with parallel spins. Sm's 4f moment is left out, since its 4f electrons are held in the core.", "Band gap (r²SCAN+D3): 2.68 eV, direct, at Γ."]}, "run_times": {"this_calculation": ["The learned potential PET-OMat, first guess at the structure, which DFT may not use (171 atoms): 76 s on 4 vCPUs (AMD EPYC).", "Our DFT code, r²SCAN+D3 single point, 3 runs (171 atoms): from 3.6 min (6 k-points, spin-polarised) to 8.6 min (24 k-points) on 16 vCPUs, summing to 17 min.", "Our DFT code, r²SCAN+D3 relaxation, 3 runs (171 atoms): from 5.1 min (6 k-points, 12 steps) to 19 min (8 k-points, spin-polarised, 11 steps) on 16 vCPUs (Intel Xeon), summing to 34 min.", "Our DFT code, r²SCAN+D3 single point with band energies, 2 runs (171 atoms, 6 k-points): 4.8 min (bands at 26 k-points) and 5.8 min (bands at 43 k-points) on 16 vCPUs (AMD EPYC).", "s-dftd3, D3 dispersion energies at several volumes (171 atoms): 2 s on 4 vCPUs (AMD EPYC).", "Together these used 17 vCPU-hours."]}}